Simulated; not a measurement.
{"formula": "FeF3", "space_group": "P6/mmm", "property": "refractive index and optical absorption", "method": {"name": "r²SCAN+U by independent particles, moved to HSE06's gap, without excitons, local fields, phonons or spin–orbit coupling", "program": "dft", "known_error": "We have no test on magnets, and in our tests on 54 other crystals with direct gaps over 1.2 eV, it missed the refractive index measured below the gap by 3% on average."}, "notes": ["In a magnet one shift for all transitions is crude, and those within an ion's own shell, which colour many such crystals, are missing. Its magnetic order, with its orbitals, has less symmetry than the given structure, and so adds to any difference between polarisations. Domains, or warmth, would average that part out.", "The onsets share the error of HSE06's gap. In our tests on 44 magnetic insulators of 3d metals, HSE06 missed the measured gap, mostly an edge of absorption, by 0.7 eV on average, and was usually too wide.", "The remaining notes are on the crystal's structure and ground state.", "In our tests on five chlorides and bromides, the gap in r²SCAN with a U was up to 1.5 eV too narrow. We have tested no fluoride, whose gap may be several eV too narrow.", "r²SCAN+U can choose the wrong magnetic order, or give one to a crystal that really has none."], "caution": "Some of these results are doubtful; see the notes after them.", "structure": {"cell": {"a": 7.472, "c": 3.858}, "sites": [["Fe", "3f", 0.5, 0, 0], ["F", "3g", 0.5, 0, 0.5], ["F", "6l", 0.2117, 0.4234, 0]], "relaxed_in": "r²SCAN+U (U = 2.5 eV on Fe)", "starting_structure": "a calculated one from the Open Quantum Materials Database"}, "values": {"refractive_index_at_long_wavelengths": 1.49, "electronic_permittivity": 2.23, "refractive_index_at_589_nm": 1.51, "refractive_index_at_589_nm_by_polarisation": {"across c": 1.51, "along c": 1.52}, "birefringence_at_long_wavelengths": 0.018, "birefringence_at_589_nm": 0.02, "abbe_number": 31, "onset_of_direct_absorption_at_1_per_μm_eV": 5.11, "onset_above_band_gap_eV": 0.07, "onset_of_direct_absorption_at_10_per_μm_eV": 5.82, "direct_absorption_at_589_nm_per_μm": 0, "efficiency_of_an_ideal_solar_cell_0.5_μm_thick_by_direct_absorption_percent": 0.0}, "measured": ["Measured on FeF3 (rhombohedral, R-3c): refractive index 1.54 (single crystal, at 525 nm).", "Measured on FeF3 (R-3c): refractive index 1.541 (at 589 nm, in the basal plane).", "Measured on FeF3 (R-3c): refractive index 1.552 (at 589 nm, along c)."], "ground_state": {"method": "r²SCAN+U", "program": "dft", "energy_above_hull_meV_per_atom": 19, "magnetic_order": "antiferromagnetic"}, "notes_on_the_results": {"notes": ["Every transition is moved up by 1.28 eV, which makes the least direct gap 5.06 eV, as in HSE06. The band gap in HSE06 is 5.04 eV, and without phonons nothing is absorbed between the two.", "The transition across r²SCAN+U's least direct gap is weak: its Kane energy 2|p|²/m is 0.01 eV, as a mean over polarisations (0.02 across c and 0.00 along c). That is summed over the 2 transitions within about 0.03 eV of the lowest. The first transition at that point whose mean Kane energy is 1 eV or more lies 1.66 eV higher.", "Some polarisation reaches 1 per μm at 5.07 eV, and at 5.36 eV all of them do, a spread of 0.29 eV. By axis, it is first reached at 5.09 eV across c and 5.36 eV along c. In between, the strongest absorption falls back to 1.6 per μm, at 5.16 eV.", "Up to 12 eV, the mean ε₂, smoothed by 0.1 eV, has peaks of 4.4 at 6.6 eV and 1.1 at 9.4 eV.", "The order of its spins splits polarisations that the given structure makes alike, so the spread of the onsets is unsure, and the birefringence may owe something to that order.", "The remaining notes are on the crystal's structure and ground state.", "The crystal lies 19 meV per atom above another structure of this formula, a measured one (COD 1000476) in space group R-3c.", "A non-collinear magnetic order, of which none was calculated, is likely to be lower."]}, "run_times": {"this_property": ["HSE06 single point with band energies (24 atoms, 16 k-points, bands at 5 k-points, spin-polarised): 2.6 min on 16 vCPUs (Intel Xeon).", "r²SCAN+U single point with independent-particle optics (24 atoms, 5×5×5 k-mesh, 219 bands, k·p interpolation between the k-points, spin-polarised): 4.7 min on 16 vCPUs (Intel Xeon).", "r²SCAN+U single point with independent-particle optics (24 atoms, 5×5×5 k-mesh, 1 k-point for the optics, 74 empty bands, spin-polarised): 86 s on 16 vCPUs (Intel Xeon).", "Together these used 2.3 vCPU-hours."]}}